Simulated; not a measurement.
{"formula": "C12H21NO2", "space_group": "P-1", "property": "electric field gradients and quadrupole couplings", "method": {"name": "r²SCAN+rVV10", "program": "dft", "known_error": "In our tests on 74 crystals, 83 quadrupole couplings of various elements lay typically 10% from the measured ones, and within 25% four times in five, though small ones can be far off."}, "notes": ["The gradients are for atoms at rest. Vzz is the tensor's principal value of largest size. A coupling is the size of eQVzz/h, for the isotope's tabulated quadrupole moment Q (Stone, IAEA, INDC(NDS)-0833, 2021). A site's number counts its element's sites in the structure's order.", "Our tests had no ²H, and no ¹⁴N in a molecule. Where water or a CH₃, NH₃ or NH₄ group turns, a measured coupling is an average, and can be far smaller.", "The remaining notes are on the crystal's structure and ground state.", "In a crystal of molecules, the gap in r²SCAN+rVV10 was typically 35 to 45% narrower than by G₀W₀ in our tests."], "caution": "Some of these results are doubtful; see the notes after them.", "values": {"sites": {"C1": {"Vzz_1e21_V_per_m2": 4.9, "asymmetry": 0.19}, "C2": {"Vzz_1e21_V_per_m2": -0.77, "asymmetry": 0.59}, "C3": {"Vzz_1e21_V_per_m2": 1.1, "asymmetry": 0.92}, "C4": {"Vzz_1e21_V_per_m2": 2.5, "asymmetry": 0.32}, "C5": {"Vzz_1e21_V_per_m2": -0.7, "asymmetry": 0.49}, "C6": {"Vzz_1e21_V_per_m2": -0.29, "asymmetry": 0.73}, "C7": {"Vzz_1e21_V_per_m2": -0.51, "asymmetry": 0.84}, "C8": {"Vzz_1e21_V_per_m2": 0.99, "asymmetry": 0.59}, "C9": {"Vzz_1e21_V_per_m2": 1.19, "asymmetry": 0.79}, "C10": {"Vzz_1e21_V_per_m2": -0.38, "asymmetry": 0.8}, "C11": {"Vzz_1e21_V_per_m2": -0.7, "asymmetry": 0.65}, "C12": {"Vzz_1e21_V_per_m2": -0.37, "asymmetry": 0.96}, "H1": {"Vzz_1e21_V_per_m2": 2.7, "asymmetry": 0.04, "isotope": "2H", "quadrupole_coupling_size_MHz": 0.187, "highest_NQR_line_MHz": 0.142}, "H2": {"Vzz_1e21_V_per_m2": 2.76, "asymmetry": 0.02, "isotope": "2H", "quadrupole_coupling_size_MHz": 0.19, "highest_NQR_line_MHz": 0.144}, "H3": {"Vzz_1e21_V_per_m2": 2.72, "asymmetry": 0.02, "isotope": "2H", "quadrupole_coupling_size_MHz": 0.188, "highest_NQR_line_MHz": 0.142}, "H4": {"Vzz_1e21_V_per_m2": 2.77, "asymmetry": 0.03, "isotope": "2H", "quadrupole_coupling_size_MHz": 0.191, "highest_NQR_line_MHz": 0.145}, "H5": {"Vzz_1e21_V_per_m2": 2.79, "asymmetry": 0.01, "isotope": "2H", "quadrupole_coupling_size_MHz": 0.193, "highest_NQR_line_MHz": 0.145}, "H6": {"Vzz_1e21_V_per_m2": 2.74, "asymmetry": 0.03, "isotope": "2H", "quadrupole_coupling_size_MHz": 0.19, "highest_NQR_line_MHz": 0.144}, "H7": {"Vzz_1e21_V_per_m2": 2.72, "asymmetry": 0.03, "isotope": "2H", "quadrupole_coupling_size_MHz": 0.188, "highest_NQR_line_MHz": 0.143}, "H8": {"Vzz_1e21_V_per_m2": 2.69, "asymmetry": 0.03, "isotope": "2H", "quadrupole_coupling_size_MHz": 0.186, "highest_NQR_line_MHz": 0.141}, "H9": {"Vzz_1e21_V_per_m2": 2.73, "asymmetry": 0.02, "isotope": "2H", "quadrupole_coupling_size_MHz": 0.189, "highest_NQR_line_MHz": 0.142}, "H10": {"Vzz_1e21_V_per_m2": 2.77, "asymmetry": 0.03, "isotope": "2H", "quadrupole_coupling_size_MHz": 0.191, "highest_NQR_line_MHz": 0.145}, "H11": {"Vzz_1e21_V_per_m2": 2.78, "asymmetry": 0.02, "isotope": "2H", "quadrupole_coupling_size_MHz": 0.192, "highest_NQR_line_MHz": 0.145}, "H12": {"Vzz_1e21_V_per_m2": 2.72, "asymmetry": 0.02, "isotope": "2H", "quadrupole_coupling_size_MHz": 0.188, "highest_NQR_line_MHz": 0.142}, "H13": {"Vzz_1e21_V_per_m2": 2.77, "asymmetry": 0.02, "isotope": "2H", "quadrupole_coupling_size_MHz": 0.192, "highest_NQR_line_MHz": 0.145}, "H14": {"Vzz_1e21_V_per_m2": 2.78, "asymmetry": 0.03, "isotope": "2H", "quadrupole_coupling_size_MHz": 0.192, "highest_NQR_line_MHz": 0.145}, "H15": {"Vzz_1e21_V_per_m2": 2.74, "asymmetry": 0.02, "isotope": "2H", "quadrupole_coupling_size_MHz": 0.189, "highest_NQR_line_MHz": 0.143}, "H16": {"Vzz_1e21_V_per_m2": 2.67, "asymmetry": 0.04, "isotope": "2H", "quadrupole_coupling_size_MHz": 0.184, "highest_NQR_line_MHz": 0.14}, "H17": {"Vzz_1e21_V_per_m2": 2.75, "asymmetry": 0.03, "isotope": "2H", "quadrupole_coupling_size_MHz": 0.19, "highest_NQR_line_MHz": 0.144}, "H18": {"Vzz_1e21_V_per_m2": 2.89, "asymmetry": 0.24, "isotope": "2H", "quadrupole_coupling_size_MHz": 0.2, "highest_NQR_line_MHz": 0.162}, "H19": {"Vzz_1e21_V_per_m2": 2.74, "asymmetry": 0.03, "isotope": "2H", "quadrupole_coupling_size_MHz": 0.189, "highest_NQR_line_MHz": 0.143}, "H20": {"Vzz_1e21_V_per_m2": 2.74, "asymmetry": 0.02, "isotope": "2H", "quadrupole_coupling_size_MHz": 0.189, "highest_NQR_line_MHz": 0.143}, "H21": {"Vzz_1e21_V_per_m2": 2.62, "asymmetry": 0.03, "isotope": "2H", "quadrupole_coupling_size_MHz": 0.181, "highest_NQR_line_MHz": 0.137}, "O1": {"Vzz_1e21_V_per_m2": -18.7, "asymmetry": 0.35, "isotope": "17O", "quadrupole_coupling_size_MHz": 11.6, "highest_NQR_line_MHz": 3.4}, "O2": {"Vzz_1e21_V_per_m2": 19.6, "asymmetry": 0.57, "isotope": "17O", "quadrupole_coupling_size_MHz": 12.1, "highest_NQR_line_MHz": 3.45}, "N": {"Vzz_1e21_V_per_m2": -11.1, "asymmetry": 0.5, "Vzz_axis": "at 36° to its shortest bond (to C)", "isotope": "14N", "quadrupole_coupling_size_MHz": 5.51, "highest_NQR_line_MHz": 4.82}}}, "structure": {"cell": {"a": 5.369, "b": 8.069, "c": 13.737, "alpha": 96.32, "beta": 99.91, "gamma": 104.83}, "sites": [["C", "2i", 0.0427, 0.1022, 0.1478], ["C", "2i", 0.0836, 0.9397, 0.1835], ["C", "2i", 0.206, 0.3754, 0.0715], ["C", "2i", 0.2123, 0.1947, 0.0838], ["C", "2i", 0.258, 0.6701, 0.6076], ["C", "2i", 0.2577, 0.3983, 0.6871], ["C", "2i", 0.3041, 0.0937, 0.3627], ["C", "2i", 0.3374, 0.5037, 0.1692], ["C", "2i", 0.3284, 0.9831, 0.2688], ["C", "2i", 0.3626, 0.511, 0.6124], ["C", "2i", 0.3713, 0.4838, 0.7964], ["C", "2i", 0.4288, 0.8184, 0.5669], ["H", "2i", -0.0008, 0.3743, 0.0515], ["H", "2i", 0.0934, 0.1214, 0.7905], ["H", "2i", 0.042, 0.3689, 0.6723], ["H", "2i", 0.0589, 0.6289, 0.5609], ["H", "2i", 0.1037, 0.8497, 0.1217], ["H", "2i", 0.1721, 0.0116, 0.4019], ["H", "2i", 0.2081, 0.1926, 0.3415], ["H", "2i", 0.2354, 0.7198, 0.6818], ["H", "2i", 0.2275, 0.4637, 0.2267], ["H", "2i", 0.2596, 0.4114, 0.8454], ["H", "2i", 0.3029, 0.4153, 0.0109], ["H", "2i", 0.301, 0.2728, 0.6745], ["H", "2i", 0.3117, 0.4327, 0.5378], ["H", "2i", 0.3152, 0.6315, 0.1574], ["H", "2i", 0.3226, 0.9161, 0.5545], ["H", "2i", 0.3422, 0.6133, 0.8069], ["H", "2i", 0.3591, 0.8607, 0.2882], ["H", "2i", 0.4248, 0.9013, 0.0418], ["H", "2i", 0.4217, 0.4488, 0.3682], ["H", "2i", 0.4585, 0.7694, 0.4934], ["H", "2i", 0.5014, 0.0477, 0.2413], ["O", "2i", 0.1232, 0.8334, 0.8268], ["O", "2i", 0.493, 0.1891, 0.9808], ["N", "2i", 0.3465, 0.1067, 0.043]], "relaxed_in": "r²SCAN+rVV10", "starting_structure": "a measured one from the Crystallography Open Database"}, "ground_state": {"method": "r²SCAN+rVV10", "program": "dft", "energy_above_hull_meV_per_atom": 152, "magnetic_order": "none"}, "notes_on_the_results": {"notes": ["By Löwdin's projections, N's p orbital along the axis of Vzz holds 1.52 electrons, and the two across it 1.05 each on average. These counts move charge from anions to cations, so they compare only between sites with like neighbours, and to about 0.03 electron. In our tests such counts followed large changes of a gradient, but not always those of about 10%.", "Where the asymmetry is near 1, Vzz's sign and axis say little.", "The remaining notes are on the crystal's structure and ground state.", "Its volume ends 5% smaller than in the measured structure from which it began. The calculation leaves out thermal and zero-point expansion."]}, "run_times": {"this_property": ["r²SCAN+rVV10 single point with electric field gradients (72 atoms, 84 k-points): 69 s on 16 vCPUs (Intel Xeon).", "r²SCAN+rVV10 single point (72 atoms, 84 k-points): 25 s on 16 vCPUs (AMD EPYC).", "Together these used 25 vCPU-minutes."]}}